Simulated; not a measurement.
{"formula": "LaMgNiSn2", "space_group": "P4/nmm", "property": "surface energy and work function", "of": {"face": "(0 0 1)", "termination": "half a plane of Mg, with Sn at 1.84 Å beneath it as cut"}, "method": {"name": "r²SCAN on a slab", "program": "dft", "known_error": "In our r²SCAN tests, work functions were 0.2 eV too low on average and up to 0.7 (37 faces of 16 crystals), and five elements' mean surface energies within 21% of measurement; compounds' are untested."}, "notes": ["The surface stress is rough: in our test on one face of a metal, it went from 0.8 to 1.9 N/m with the mesh and the thickness.", "The cut leaves half of one plane on each side, and a face that ends in a whole plane can have very different values.", "The cut breaks 19.3 La–Mg (3.83 Å), 19.3 Mg–Sn (2.93 Å) and 9.7 Mg–Mg (3.22 Å) bonds per nm², for the two new faces together.", "The slab is bare and stoichiometric. A learned potential (PET-OMat) chose its cut and starting positions, from which r²SCAN relaxed it. A reconstruction may have been missed, and no other thickness was tried.", "The values leave out spin–orbit coupling."], "structure": {"origin_choice": 2, "cell": {"a": 4.548, "c": 11.197}, "sites": [["La", "2c", 0.25, 0.25, 0.2751], ["Mg", "2a", 0.75, 0.25, 0], ["Ni", "2c", 0.25, 0.25, 0.6103], ["Sn", "2b", 0.75, 0.25, 0.5], ["Sn", "2c", 0.25, 0.25, 0.8355]], "relaxed_in": "r²SCAN", "starting_structure": "a guess, made by putting other elements into another crystal's structure, and relaxing or resizing it with learned potentials", "slab": {"atoms": 20, "thickness_A": 11.2, "surface_cell": {"a": 6.43, "b": 6.43, "gamma": 90.0}}}, "values": {"surface_energy_J_per_m2": 1.3, "work_function_eV": 3.49, "tensile_surface_stress_averaged_over_directions_N_per_m": 0.6, "outer_atoms_move_out_from_slab_middle_A": {"Mg": -0.23}}, "ground_state": {"method": "r²SCAN", "program": "dft", "energy_above_hull_meV_per_atom": 0, "magnetic_order": "none"}, "notes_on_the_results": {"notes": ["Another cut of this face gives 1.13 J/m², as the mean of its two sides.", "Another cut of this face gives 1.24 J/m², as the mean of its two sides."]}, "run_times": {"this_property": ["The learned potential PET-OMat, first guess at the structure, which DFT may not use (10 atoms): 8 s on 4 vCPUs (AMD EPYC).", "The learned potential PET-OMat, screening and relaxations of candidate slabs, 3 runs (at most 112 atoms): from 23 s (1 face) to 3.0 min (13 faces) on 16 vCPUs (AMD EPYC), summing to 3.9 min.", "r²SCAN relaxation in a fixed cell, 5 runs (cell with vacuum): from 8 s (10 atoms, 64 k-points, 5 steps) to 1.8 min (40 atoms, 18 k-points, 6 steps) on 16 vCPUs, summing to 3.5 min.", "r²SCAN single point, 8 runs: from 19 s (10 atoms, 864 k-points) to 87 s (40 atoms, 45 k-points, cell with vacuum) on 16 vCPUs, summing to 5.7 min.", "r²SCAN single point (10 atoms, 144 k-points, cell with vacuum): 62 s on 4 vCPUs (Intel Xeon).", "Together these used 3.6 vCPU-hours.", "These runs were for 5 cuts of its faces together."]}}